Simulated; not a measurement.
{"formula": "RbLiNd2Mo4O16", "space_group": "C2/c", "property": "orbital make-up of the electronic states", "method": {"name": "r²SCAN, with Löwdin's projections of the states", "program": "our DFT code", "known_error": "In our tests on 61 crystals, our DFT code and VASP agreed within 0.05 eV on a centre and 1 point on a share nine times in ten, but another choice of orbitals often changes a share by 10 to 60% of itself, and typically moves a centre by 0.1 eV, or by 0.3 for an early metal's d and 0.7 for a metal's p."}, "notes": ["Our DFT code projects the states on free atoms' orbitals, made orthogonal by Löwdin's method, and our own script averages over energy, so counts and shares are approximate.", "A shell's centre is the mean energy of the middle 80% of its filled states, over all its element's atoms, and its marks are the means around their 10% and 90% points. Its count includes its share of the bonds, so a formally empty shell has one too.", "What a shell has below the lowest energy that is counted, as in the 2s bands of N, O and F, is left out, so its count can be short.", "Energies are from the valence-band top, and states are counted down to −12 eV, or −17 for Rb 4p. A shell may have gaps between its marks, so its centre is a mean and needn't be a level. Weight in a distant band can pull a mark far out, and the centre too.", "The shares of the highest filled and the lowest empty state are means over any states that are degenerate with them. Those within 0.3 eV can differ, since a flatter band nearby can outweigh that state.", "The rest of the states lies in shells that aren't named, such as most elements' outer s, or in no orbital, as between the atoms. Most metals' empty p shells aren't projected on, so their neighbours' counts and shares take in part of that weight.", "The d shell of Nd is wide enough to take in part of the neighbours' states, so its weight in the filled states can be too high.", "These states are calculated without spin–orbit coupling, which would split Rb 4p.", "The remaining notes are on the crystal's structure and ground state.", "Nd is calculated as trivalent, with its 4f electrons held in the core, so their moment and levels are left out. Its PAW file is pslibrary's, regenerated with an added f projector that was set by agreement with VASP.", "The gap in r²SCAN is usually too narrow, but the 4f levels that are left out, above all Pr's and Tb's, can really lie inside a wide gap, and make the real one narrower still."], "structure": {"cell": {"a": 5.32, "b": 13.006, "c": 19.64, "beta": 93.24}, "sites": [["Rb", "4e", 0, 0.0343, 0.25], ["Li", "4e", 0, 0.3152, 0.25], ["Nd", "8f", 0.0007, 0.1464, 0.4664], ["Mo", "8f", 0.01, 0.2527, 0.6495], ["Mo", "8f", 0.0164, 0.4379, 0.093], ["O", "8f", 0.106, 0.4075, 0.3296], ["O", "8f", 0.1313, 0.1375, 0.8297], ["O", "8f", 0.1499, 0.3343, 0.0431], ["O", "8f", 0.169, 0.239, 0.5693], ["O", "8f", 0.2228, 0.4567, 0.6024], ["O", "8f", 0.2294, 0.2871, 0.7146], ["O", "8f", 0.2455, 0.0198, 0.54], ["O", "8f", 0.2366, 0.3444, 0.8651]], "relaxed_in": "r²SCAN", "starting_structure": "a calculated one from the Materials Project"}, "values": {"filled_shells": {"Rb 4p": {"electrons_per_atom": 6.0, "centre_eV": -7.54, "lower_mark_eV": -7.6, "upper_mark_eV": -7.1}, "Nd 5d": {"electrons_per_atom": 1.1, "centre_eV": -2.97, "lower_mark_eV": -4.5, "upper_mark_eV": -1.0}, "Mo 4d": {"electrons_per_atom": 3.4, "centre_eV": -3.78, "lower_mark_eV": -4.6, "upper_mark_eV": -2.6}, "O 2p": {"electrons_per_atom": 4.8, "centre_eV": -2.06, "lower_mark_eV": -4.2, "upper_mark_eV": -0.4}}, "shares_within_0.3_eV_of_the_valence_band_top_percent": {"O 2p": 96, "Mo 4d": 1, "the rest": 2}, "shares_within_0.3_eV_of_the_conduction_band_bottom_percent": {"Mo 4d": 57, "O 2p": 31, "Nd 5d": 7, "the rest": 5}, "shares_of_the_highest_filled_state_percent": {"O 2p": 97, "Mo 4d": 1, "the rest": 2}, "shares_of_the_lowest_empty_state_percent": {"Mo 4d": 58, "O 2p": 26, "Nd 5d": 9, "the rest": 8}}, "ground_state": {"method": "r²SCAN", "program": "our DFT code", "energy_above_hull_meV_per_atom": 0, "magnetic_order_without_4f_moments": "none"}, "notes_on_the_results": {"notes": ["The highest energy at which Rb 4p holds most of the states is −7.46 eV, and the next band begins 2.60 eV above that."]}, "run_times": {"this_property": ["Our DFT code, r²SCAN single point with density of states (48 atoms, 75 k-points, 363-point k-mesh for the density of states): 2.9 min on 16 vCPUs (AMD EPYC)."]}}